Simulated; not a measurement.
{"formula": "NaSrMnH6", "space_group": "F-43m", "property": "refractive index and optical absorption", "method": {"name": "r²SCAN by independent particles, moved to HSE06's gap, without excitons, local fields, phonons or spin–orbit coupling", "program": "dft", "known_error": "We have no test on magnets, and in our tests on 54 other crystals with direct gaps over 1.2 eV, it missed the refractive index measured below the gap by 3% on average."}, "notes": ["The onsets share the error of HSE06's gap. In our tests on 44 magnetic insulators of 3d metals, HSE06 missed the measured gap, mostly an edge of absorption, by 0.7 eV on average, and was usually too wide.", "The remaining notes are on the crystal's structure and ground state.", "r²SCAN can choose the wrong magnetic order, or give one to a crystal that really has none."], "caution": "Some of these results are doubtful; see the notes after them.", "values": {"refractive_index_at_long_wavelengths": 1.81, "electronic_permittivity": 3.28, "refractive_index_at_589_nm": 1.85, "abbe_number": 25, "onset_of_direct_absorption_at_1_per_μm_eV": 3.26, "onset_above_band_gap_eV": 0.55, "onset_of_direct_absorption_at_10_per_μm_eV": 5.75, "direct_absorption_at_589_nm_per_μm": 0, "efficiency_of_an_ideal_solar_cell_0.5_μm_thick_by_direct_absorption_percent": 3.4}, "structure": {"cell": {"a": 7.4}, "sites": [["Na", "4a", 0, 0, 0], ["Sr", "4b", 0.5, 0.5, 0.5], ["Mn", "4c", 0.25, 0.25, 0.25], ["H", "24g", 0.0277, 0.25, 0.25]], "relaxed_in": "r²SCAN", "starting_structure": "a calculated one, made by putting other elements into a structure from the Materials Project or the Crystallography Open Database and relaxing it with the learned potential PET-OMat"}, "ground_state": {"method": "r²SCAN", "program": "dft", "energy_above_hull_meV_per_atom": 0, "magnetic_order": "antiferromagnetic"}, "notes_on_the_results": {"notes": ["Every transition is moved up by 1.99 eV, which makes the least direct gap 2.76 eV, as in HSE06. The band gap in HSE06 is 2.71 eV, and without phonons nothing is absorbed between the two.", "The transition across r²SCAN's least direct gap is forbidden or nearly so: its Kane energy 2|p|²/m is under 0.01 eV. The first transition at that point whose mean Kane energy is 1 eV or more lies 3.06 eV higher.", "Direct absorption that is under 1 per μm, but can still matter in a thick piece, begins at the least direct gap of 2.76 eV.", "Some polarisation reaches 1 per μm at 3.18 eV, and at 3.75 eV all of them do, a spread of 0.58 eV. In between, the strongest absorption falls back to 1.7 per μm, at 3.34 eV.", "Up to 10 eV, the mean ε₂, smoothed by 0.1 eV, has peaks of 2.5 at 5.9 eV and 5.9 at 7.5 eV.", "Sunlight (AM1.5G) offers 3.9 mA/cm² above the band gap of 2.71 eV, of which a film 500 nm thick on a mirror, with no reflection at its front, absorbs 1.6. With only the radiative loss of a perfect absorber with that gap, a film's efficiency would be 3.4%. That is as uncertain as the absorption near the edge.", "The shift exceeds the gap that it corrects, so the strength of the absorption near the edge is uncertain. Where that absorption is strong, the index is uncertain too, even at long wavelengths. In a magnet one shift for all transitions is crude, and those within an ion's own shell, which colour many such crystals, are missing. Its magnetic order, with its orbitals, has less symmetry than the given structure, and so adds to any difference between polarisations. Domains, or warmth, would average that part out.", "The order of its spins splits polarisations that the given structure makes alike, so the spread of the onsets is unsure, and the birefringence may owe something to that order.", "The remaining notes are on the crystal's structure and ground state.", "In its magnetic order, a distortion strains the crystal by up to 2.4% and shifts atoms by up to 0.05 Å, which is averaged out in the structure that is given.", "Without a U, the gap in r²SCAN of a compound with moments on an open d shell can be several times too narrow."]}, "run_times": {"this_property": ["HSE06 single point (18 atoms, 32 k-points, spin-polarised): 14 s on 16 vCPUs (AMD EPYC).", "r²SCAN single point with independent-particle optics (18 atoms, 245 k-points, 108 bands, k·p interpolation between the k-points, spin-polarised): 32 s on 16 vCPUs (AMD EPYC).", "r²SCAN single point with independent-particle optics (18 atoms, 245 k-points, 1 k-point for the optics, 43 empty bands, spin-polarised): 17 s on 16 vCPUs (AMD EPYC).", "Together these used 17 vCPU-minutes."]}}